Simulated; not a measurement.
{"formula": "C10H22O4SeSn2", "space_group": "P-1", "property": "Bader charges", "method": {"name": "r²SCAN+rVV10, with Bader's analysis of the density", "program": "our DFT code", "known_error": "In our tests on over 100 crystals, our DFT code's and VASP's mean charges of an element differed by 0.01 e in the median, and by about 0.3 e at most, in perchlorates, where our DFT code's match a calculation with all the electrons."}, "notes": ["Sites are numbered by element in the order of the structure's list, and are given only where an element's atoms differ by 0.05 e or more.", "A Bader charge is not an oxidation state: in a salt it's usually smaller, and in an alloy it also counts how the atoms share the space.", "Our own script averages the atoms' charges, and gives any maximum of the density on a bond between two like atoms of a non-metal or metalloid to those atoms.", "The values leave out spin–orbit coupling.", "The remaining notes are on the crystal's structure and ground state.", "The gap in r²SCAN+rVV10 is typically 20 to 30% too narrow, by our tests."], "structure": {"cell": {"a": 8.093, "b": 9.909, "c": 10.769, "alpha": 99.57, "beta": 100.98, "gamma": 110.69}, "sites": [["Sn", "2i", 0.1286, 0.4675, 0.2924], ["Sn", "2i", 0.3024, 0.097, 0.7596], ["H", "2i", 0.0788, 0.6023, 0.953], ["H", "2i", 0.0575, 1.0026, 0.2535], ["H", "2i", 0.0493, 0.7074, 0.2742], ["H", "2i", 0.0639, 0.9864, 0.8974], ["H", "2i", 0.0254, 0.7562, 0.9291], ["H", "2i", 0.0626, 0.1612, 0.8769], ["H", "2i", 0.1276, 0.2467, 0.405], ["H", "2i", 0.1385, 0.3998, 0.0381], ["H", "2i", 0.1392, -0.0146, 0.4981], ["H", "2i", 0.1221, 0.7133, 0.441], ["H", "2i", 0.1697, 0.4081, 0.5288], ["H", "2i", 0.2881, 0.7698, 0.3518], ["H", "2i", 0.3505, 0.3931, 0.4637], ["H", "2i", 0.3713, 1.0088, 0.5314], ["H", "2i", 0.3495, 0.7272, 0.1054], ["H", "2i", 0.362, 0.592, 0.8801], ["H", "2i", 0.3158, 0.1672, 0.5297], ["H", "2i", 0.3612, 0.9088, 0.1648], ["H", "2i", 0.4241, 0.666, 0.5885], ["H", "2i", 0.4215, 0.391, 0.0321], ["H", "2i", 0.436, 0.8689, 0.0237], ["H", "2i", 0.4992, 0.8643, 0.6418], ["C", "2i", 0.0305, 0.3646, 0.0874], ["C", "2i", 0.0643, 0.0561, 0.8292], ["C", "2i", 0.151, 0.6921, 0.3466], ["C", "2i", 0.204, 0.3668, 0.4412], ["C", "2i", 0.262, 0.7365, 0.6999], ["C", "2i", 0.2784, 0.0604, 0.5545], ["C", "2i", 0.4291, 0.8455, 0.1184], ["C", "2i", 0.4407, 0.7586, 0.667], ["C", "2i", 0.4657, 0.4438, 0.7869], ["C", "2i", 0.4941, 0.5939, 0.87], ["O", "2i", 0.1567, 0.6016, 0.6853], ["O", "2i", 0.2234, 0.8447, 0.7412], ["O", "2i", 0.3328, 0.3359, 0.8], ["O", "2i", 0.432, 0.5724, 0.2826], ["Se", "2i", 0.3726, 0.2261, 0.1783]], "relaxed_in": "r²SCAN+rVV10", "starting_structure": "a measured one from the Crystallography Open Database"}, "values": {"mean_charges_e": {"Sn": 1.84, "H": 0.04, "C": 0.04, "O": -1.29, "Se": 0.23}, "charges_of_unlike_sites_e": {"H1": 0.02, "H2": 0.02, "H3": 0.04, "H4": 0.03, "H5": 0.04, "H6": 0.04, "H7": 0.03, "H8": 0.01, "H9": 0.03, "H10": 0.02, "H11": 0.06, "H12": 0.02, "H13": 0.02, "H14": 0.01, "H15": 0.02, "H16": 0.09, "H17": 0.05, "H18": 0.03, "H19": 0.07, "H20": 0.09, "H21": 0.05, "H22": 0.06, "C1": -0.44, "C2": -0.44, "C3": -0.45, "C4": -0.46, "C5": 1.72, "C6": -0.45, "C7": -0.45, "C8": -0.18, "C9": 1.73, "C10": -0.22}, "mean_basin_volumes_Å3": {"Sn": 15.9, "H": 6.8, "C": 10.8, "O": 16.0, "Se": 28.6}}, "ground_state": {"method": "r²SCAN+rVV10", "program": "our DFT code", "energy_above_hull_meV_per_atom": 173, "magnetic_order": "none"}, "notes_on_the_results": {"notes": ["The remaining notes are on the crystal's structure and ground state.", "Its volume ends 10% smaller and its cell's c ends 6% shorter than in the measured structure from which it began. The calculation leaves out thermal and zero-point expansion."]}, "run_times": {"this_property": ["Our DFT code, r²SCAN+rVV10 single point with Bader charges (78 atoms, 60 k-points): 52 s on 16 vCPUs (AMD EPYC)."]}}